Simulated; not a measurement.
{"formula": "PbCr5Se8", "space_group": "C2/m", "property": "plasma frequency and Fermi velocity", "method": {"name": "r²SCAN", "program": "The DFT code and BoltzTraP2 26.3.1", "known_error": "In our tests on 28 metals, its plasma frequencies missed the measured ones by 13% in the median and were mostly too high, most of all in the magnets Fe and FeSn, at 1.7 and 2.6 times the measured."}, "notes": ["BoltzTraP2 interpolated the bands from 514 irreducible k-points. The sums over the Fermi surface are at 300 K, without spin–orbit coupling. The plasma frequency is Drude's, unscreened. All electrons are taken to have one mean free path λ, which isn't calculated. Correlations that make electrons heavier are left out.", "These are the figures of the magnetic order that is given, and can change much with that order.", "The remaining notes are on the crystal's structure and ground state.", "Without a U, r²SCAN can turn an insulating sulfide or selenide with moments into a metal, as r²SCAN did GaV₄S₈ in our tests, though most such metals had no gap in HSE06 either.", "r²SCAN can give a metal moments that are too large, or that the real one lacks, and can choose the wrong order.", "r²SCAN's large moments on Cr made several metals' volumes over 5% too large in our tests."], "caution": "The crystal's structure or ground state is in some doubt; see the notes after the results.", "structure": {"cell": {"a": 18.849, "b": 3.647, "c": 9.217, "beta": 104.8}, "sites": [["Pb", "2a", 0, 0, 0], ["Cr", "2c", 0, 0, 0.5], ["Cr", "4i", 0.2956, 0, 0.167], ["Cr", "4i", 0.3411, 0, 0.5205], ["Se", "4i", 0.086, 0, 0.3303], ["Se", "4i", 0.1696, 0, 0.9874], ["Se", "4i", 0.2387, 0, 0.6569], ["Se", "4i", 0.4244, 0, 0.3461]], "relaxed_in": "r²SCAN", "starting_structure": "a calculated one from the Alexandria database"}, "values": {"plasma_frequency_eV": 1.78, "rms_fermi_velocity_1e5_m_per_s": 3.5, "resistivity_times_mean_free_path_1e-16_ohm_m2": 75.2, "lowest_plasma_frequency_eV": 0.75, "highest_plasma_frequency_eV": 2.79, "resistivity_times_mean_free_path_along_best_axis_1e-16_ohm_m2": 43.4, "resistivity_times_mean_free_path_along_worst_axis_1e-16_ohm_m2": 199, "spin_polarisation_of_current_percent": -3}, "ground_state": {"method": "r²SCAN", "program": "dft", "energy_above_hull_meV_per_atom": 9, "magnetic_order": "ferromagnetic"}, "notes_on_the_results": {"notes": ["The plasma frequency is 2.79 eV along b, 1.09 at 10° from [101] and 0.75 at 24° from c, with a root mean square of 1.78.", "The resistivity times λ is 43.4 × 10⁻¹⁶ Ω m² along b, 84.5 at 17° from the normal to the bc plane and 199 at 17° from c, with a harmonic mean of 75.2.", "The mean plasma frequency is 1.24 eV for the majority spin and 1.28 eV for the minority spin, which add in squares. In these sums the two spins have 0.21 and 0.01 states per eV and atom, with root-mean-square velocities of 2.51 and 10.9 × 10⁵ m/s. With one relaxation time, the current's spin polarisation is 3%, in favour of the minority spin.", "The remaining notes are on the crystal's structure and ground state.", "The crystal's relaxation moved far from the starting structure.", "The crystal's relaxation began in space group Cm with 14 atoms in the primitive cell, and ended within 0.03 Å of the higher symmetry of space group C2/m."]}, "run_times": {"this_property": ["r²SCAN single point with band energies, 6 runs (14 atoms, 432 k-points, spin-polarised): from 2.4 min (bands at 74 k-points) to 5.8 min (bands at 257 k-points) on 16 vCPUs (Intel Xeon), summing to 24 min.", "BoltzTraP2, band interpolation and Boltzmann transport, 3 runs (14 atoms, 5 bands): from 2 s (176 irreducible k-points) to 3 s (514 irreducible k-points) on 4 vCPUs (AMD EPYC), summing to 8 s.", "Together these used 6.3 vCPU-hours."]}}